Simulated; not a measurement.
{"step": "AlCl3* → AlCl2* + Cl*", "face": "CoAl(110)", "about": "Part of a network of reactions for the thermal atomic layer deposition of CoAl on itself. The slab was cut from the crystal at rev-vdW-DF2's lattice (a = 2.839 Å), and is 6.2 Å thick, with its lowest 50% of atoms held and Al and Co outermost. It's the face that NiAl and RhAl have lowest in rev-vdW-DF2, and its surface energy is 5% above that of CoAl's own lowest, (210), at the middle of the film's range of chemical potentials. In rev-vdW-DF2's tests of this slab with Cl, CO and an adatom, a finer k-mesh than the energies' moved an energy of adsorption by up to 0.02 eV (0.8%), a wider cell (where the site was the same) by 0.006 eV (0.3%), and more held layers by 0.04 eV (1.9%), where the percentages are of those energies' mean size. The clean slab has no moment in rev-vdW-DF2, but r²SCAN+rVV10 has a magnetic state that is 41 meV an atom lower, which isn't used.", "method": "Plane-wave PAW DFT in our DFT code. rev-vdW-DF2 made the structures and vibrations, from starts that learned potentials proposed, and r²SCAN+rVV10, optB88-vdW and RPBE are single points on those structures. optB88-vdW is close kin to rev-vdW-DF2, so their agreement shows little, and RPBE has no dispersion, so it binds large fragments too weakly. A star marks what is adsorbed. Each fragment is alone in its cell on a clean face, where a film that grows is crowded and rough. Energies are electronic, with no zero-point energy unless they say so. The slab is Al32Co32, with its lowest 32 atoms held, in a cell of 0.91 nm² by 22.5 Å, with a dipole correction. Its k-mesh is 2×2 shifted for structures and 3×3 shifted for energies, which are extrapolated from a Gaussian smearing of 0.2 eV. Each energy had a search for lower electronic states. rev-vdW-DF2's also tested for a magnet, and the other methods have spin only where it found one. Wavenumbers are with the slab held still, so by the reduced mass the stretch of a bond to one of its atoms is too low, by up to about half where that atom is much the lighter. Reactants and products are each at their lowest found, and apart, from runs that aren't among those timed here. For a metal complex that any cycle doses, a whole silane, H2, O2, O3 and N2O, that is only among the forms in which it lands from the gas. Free molecules and solids were relaxed in rev-vdW-DF2 too, in cells and meshes of their own, and each method has one cutoff for them and the slab. Atoms count as bonded within 1.22 times the sum of their covalent radii plus 0.1 Å, and hollows of different stacking aren't told apart.", "search": "The learned potential PET-MAD began 36 scans and 80 guesses with the bonds half made, and refined the lowest, which it also tried at 24 other places. Another learned potential climbed from 32 copies of the lowest tops. DFT tried 2 of the lowest paths, and a lower one may exist. Moves between sites and conformers are taken to be faster than the step. One calculator jumped between all these structures, which is the likely cause of any warning on its trajectory's energy.", "known_errors": ["Against 15 barriers of small molecules on Ru, Rh, Ir and NiAl, derived from measurements (three are those of functionals that match molecular beams, one of them RPBE), the mean absolute error was 0.41 eV (46% of the mean size) in rev-vdW-DF2, 0.50 (55%) in r²SCAN+rVV10, 0.35 (39%) in optB88-vdW and 0.16 (18%) in RPBE. On average rev-vdW-DF2 put the 7 from the gas 0.56 eV (77%) too low, the 5 splittings on the surface 0.29 eV (31%) too low and the 3 recombinations 0.28 eV (22%) too high. In rev-vdW-DF2, 29 differences between them of over 0.2 eV (0.87 on average) were 58% off, and 86% had the right sign. So rev-vdW-DF2 missed our pass mark (0.2 eV and 25%, with differences under 50% off and 85% right in sign). RPBE met it. Trends between faces are barely tested. No measured case had a halogen, a precursor or a large ligand, or was on Mo or a silicide.", "In all 26 whole reactions that were checked against tabulated enthalpies (of metal halides, carbonyls and RuO₄), all four methods put the way from the gaseous precursor to the film too far uphill, by a mean 1.6 to 1.9 eV a molecule (47% to 57% of the mean size). Their spread doesn't show this error, and how it's shared among the steps is unknown.", "A random 162 steps were searched again on PET-MAD alone, about three times as hard and from another seed. In rev-vdW-DF2 its top was over 0.1 eV lower (about 14% of a typical barrier) in 24, and that much higher in 11. Only 10 of the lower ones were converged saddles that lead to the products, and those were at most 0.5 eV lower.", "As a test of the program alone, VASP made r²SCAN+rVV10 single points on the same structures for 1099 steps of smaller fragments without spin. Its barriers differed from our DFT code's by a mean 0.004 eV (0.6% of their mean size), and by at most 0.03."], "outcome": "The top is a saddle that was converged on DFT's forces, with a negative curvature along its mode. DFT relaxations from its two sides gave the structures before and after it. Those could stop at 0.05 eV/Å, so either may be a shelf and no true minimum. It's the highest point of a path of several stages, not all of which DFT followed. This stage only stretches the bond past its limit, and the step then ends over a later saddle, 0.17 eV lower in rev-vdW-DF2.", "top_above_the_reactants_eV": {"r²SCAN+rVV10": 0.2, "optB88-vdW": 0.43, "RPBE": 0.48}, "top_above_the_free_molecule_eV": {"r²SCAN+rVV10": -1.87, "optB88-vdW": -1.53, "RPBE": -0.49, "signs": "agree"}, "reaction_energy_eV": {"rev-vdW-DF2": -0.4, "r²SCAN+rVV10": -0.63, "optB88-vdW": -0.3, "RPBE": -0.29, "range": "0.34 eV, 84% of their mean size (0.33 eV without RPBE)", "signs": "agree"}, "rates": {"about": "By transition-state theory, at kT/h over the highest in free energy of the top and the two sides, with no tunnelling, diffusion or count of equivalent paths. Where two fragments meet, a constant is per site, and is to be multiplied by both coverages. The adsorbate's atoms vibrate harmonically on a rigid slab, with imaginary modes and those under 50 cm⁻¹ raised to that, which understates the entropy of what is loosely bound.", "°C": [200, 300, 400], "forward": {"rev-vdW-DF2_zero_point_change_to_the_top_eV": -0.01, "rev-vdW-DF2_prefactor_over_the_top_at_300_°C_per_s": "2.1e+12", "log10_rate_constant_per_s": {"rev-vdW-DF2": [8.6, 9.3, 9.8], "r²SCAN+rVV10": [10.2, 10.6, 10.9], "optB88-vdW": [7.8, 8.6, 9.1], "RPBE": [7.2, 8.1, 8.8], "range": [3.0, 2.5, 2.1], "range_without_RPBE": [2.4, 2.0, 1.8]}}, "backward": {"rev-vdW-DF2_zero_point_change_to_the_top_eV": -0.01, "rev-vdW-DF2_prefactor_over_the_top_at_300_°C_per_s": "3.3e+12", "log10_rate_constant_per_s": {"rev-vdW-DF2": [4.6, 6.0, 7.0], "r²SCAN+rVV10": [3.7, 5.2, 6.3], "optB88-vdW": [4.8, 6.2, 7.1], "RPBE": [4.3, 5.8, 6.8], "range": [1.1, 1.0, 0.8], "range_without_RPBE": [1.1, 1.0, 0.8]}}, "from_the_gas": {"about": "Of an ideal gas that is trapped at every collision, and then either leaves or takes this step, on 15 sites a nm².", "collisions_per_site_and_s_at_10_Pa": [7000.0, 6400.0, 5900.0], "log10_chance_per_collision": {"rev-vdW-DF2": [0.0, 0.0, 0.0], "r²SCAN+rVV10": [0.0, 0.0, 0.0], "optB88-vdW": [0.0, 0.0, 0.0], "RPBE": [-0.1, -0.3, -0.7], "range": [0.1, 0.3, 0.7], "range_without_RPBE": [0.0, 0.0, 0.0]}}}, "in_rev-vdW-DF2": {"apart": {"AlCl3*": "Al to 2 Al and 1 Co; Cl to 1 Al; Cl to 1 Co", "AlCl2*": "Al to 2 Al and 1 Co; Cl to 1 Co", "Cl*": "Cl to 1 Al and 2 Co"}, "along_the_path": {"before": {"eV_against_the_top_on_the_structures_mesh": -0.1, "parting_Al1–Cl3_Å": 2.22, "bonded": "Al to 1 Al and 2 Co; Cl to 1 Co (×2)"}, "top": {"eV_against_the_top_on_the_structures_mesh": 0.0, "parting_Al1–Cl3_Å": 2.51, "bonded": "Al to 1 Al and 2 Co; Cl to 1 Al and 1 Co; Cl to 1 Co"}, "after": {"eV_against_the_top_on_the_structures_mesh": -0.47, "parting_Al1–Cl3_Å": 3.08, "bonded": "Al to 2 Al and 2 Co; Cl to 1 Al and 2 Co (×2)"}}, "at_the_top": {"bonds_to_the_slab_Å": {"Al1–Co(s)": [2.38, 2.59], "Al1–Al(s)": [2.67], "Cl3–Co(s)": [2.38], "Cl3–Al(s)": [2.53], "Cl4–Co(s)": [2.5]}, "own_bonds_Å": {"Al1–Cl2": 2.12, "Al1–Cl3": 2.51, "Al1–Cl4": 2.22}, "bader_charge_e": -0.38, "bader_charges_e": {"Al1": 1.86, "Cl2": -0.79, "Cl3": -0.72, "Cl4": -0.74}, "work_function_eV": {"clean": 5.0, "with_it": 5.26}, "d_band_centre_of_the_bonded_atoms_when_clean_eV": -0.72, "largest_move_of_a_slab_atom_Å": 0.2, "wavenumbers_cm-1": "80i 45 54 65 90 127 137 153 209 247 392 516", "structure_Å": "Al1 0.00 0.00 1.95; Cl2 0.91 -1.04 3.55; Cl3 -2.18 -1.25 1.97; Cl4 0.20 2.16 2.39; Al(s) 1.49 -0.78 -0.12; Co(s) 0.62 1.58 0.00; Co(s) -1.02 -0.78 -0.05; Al(s) -3.57 -0.66 -0.05"}}, "doubts": ["Some of these results are doubtful; see the notes after them."], "notes_on_the_results": {"doubts": ["On PET-MAD the molecule broke as it landed in 66 of 112 tries, so it probably also has a faster way to split than this one."]}, "run_times": ["a search for a fragment's poses with the learned potential PET-MAD (68 atoms): 570 s on 16 vCPUs (AMD EPYC).", "a search for a step's saddles with the learned potential PET-MAD (68 atoms): 1,561 s on 16 vCPUs (AMD EPYC).", "rev-vdW-DF2 search for a saddle and its ends in our DFT code, with the learned potential PET-MAD choosing the steps, 3 runs (68 atoms): 339 to 1,015 s each on 16 vCPUs (AMD EPYC).", "rev-vdW-DF2 relaxation of a slab in our DFT code (64 atoms): 17 s on 16 vCPUs (AMD EPYC).", "rev-vdW-DF2 single point on a slab in our DFT code, with a search for lower electronic states, 3 runs (64 to 68 atoms): 11 to 518 s each on 16 vCPUs (AMD EPYC).", "r²SCAN+rVV10 single point on a slab in our DFT code, with a search for lower electronic states, 2 runs (64 to 68 atoms): 62 to 90 s each on 16 vCPUs (AMD EPYC).", "optB88-vdW single point on a slab in our DFT code, with a search for lower electronic states, 2 runs (64 to 68 atoms): 23 to 50 s each on 16 vCPUs (AMD EPYC).", "RPBE single point on a slab in our DFT code, with a search for lower electronic states, 2 runs (64 to 68 atoms): 15 to 25 s each on 16 vCPUs (AMD EPYC).", "searches for saddles and their ends with a learned potential, and not DFT (68 atoms): 17 s on one shared H100.", "rev-vdW-DF2 force constants of an adsorbate by finite differences in our DFT code (68 atoms): 208 s on 16 vCPUs (AMD EPYC)."]}